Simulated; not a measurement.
{"molecule": "SnCl4(NMe3)", "what": "The cross section and rate for the ionisation of tetrachloro(trimethylamine)tin by electrons, with its polarisability, in the gas", "formula": "C3H9Cl4NSn", "ligands": {"NMe3": "trimethylamine"}, "about": "Each species is calculated as one molecule in vacuum, in its lowest form found. Molecules are chosen to fill series, and some have never been made.", "series": ["The ions of MCl4(NMe3), in the gas", "The ions of SnCl4L (L neutral), in the gas"], "method": {"structure": "The lowest form found of the neutral, a singlet, from starts that the learned potential OrbMol-v2 proposed. It was relaxed in ωB97X-D3(BJ), in PySCF.", "cross_section": "The binary-encounter-Bethe (BEB) model of Kim and Rudd (Phys. Rev. A 50, 3954), a formula with no fitted constant, on the binding and kinetic energies of Hartree–Fock orbitals from PySCF 2.15.1. Those are in def2-TZVP. The level with the largest share (94%) of the orbital that ωB97X-D3(BJ)'s ion lacks is moved to ωB97M-V's vertical ionisation energy, as is any that lies above that, and the others keep Hartree–Fock's energies, which are often too deep. The rates depend strongly on those levels, so they're rougher than the peak. It's the total over all the ions that a collision gives, but leaves out excitation followed by autoionisation. Orbitals of like energies are listed together. Atoms beyond Ne have that basis uncontracted, and SBKJC core potentials, after Huo and Kim (Chem. Phys. Lett. 319, 576). Ionisation from those cores is left out.", "on_G₀W₀'s_levels": "The same sum, on ωB97X-D3(BJ)'s orbitals in that basis, with their binding energies from PySCF's G₀W₀ (density-fitted, by analytic continuation), and with no level moved. Each estimates a band of the photoelectron spectrum, without spin–orbit coupling, though beyond about 20 eV a real band often breaks up into satellites. Levels that DFT puts deeper than 40 eV only keep DFT's energies, and are marked so. A level's make-up is Löwdin's, in the free atoms' orbitals.", "dipole_and_polarisability": "ωB97M-V without its VV10 term, in PySCF, with all electrons in x2c-TZVPPall and diffuse functions. The polarisability is the electronic part alone, from the dipole in small static fields."}, "checks_against_measurements": ["On 13 measured peak cross sections of main-group molecules (etchants, CO2 and halides of Si, Ga, Ge and Sn), BEB on Hartree–Fock's levels is off by a mean of 1.54 Å² (20.6%), and it misses the limits that were set beforehand (20% in values, 50% in their differences, and 85% of those with the right sign). Its mean signed error is -9.8%, and its largest is 3.71 Å². Its differences between related molecules are 38% off, and 10 of the 11 that are clearly not zero have the right sign. On those 13, BEB on G₀W₀'s levels is off by 22.7%, and misses the limits too. On 7 more (alcohols, oxides of nitrogen and C2H2), which are too few to judge, the two are off by 12.5% and 20.6%, or 16.1% and 19.5% with a rough value for SiMe4.", "The rates, and the cross sections away from the peak, aren't checked.", "On 240 measured photoelectron bands up to 20 eV, of 50 small closed-shell molecules with no metal (matched in order), G₀W₀ is off by a mean of 0.24 eV (1.6%) and at most 1.0 eV, which passes the limit of 3% that was set beforehand. On 58 measured first bands of closed shells, many with heavy atoms, G₀W₀ is off by a mean of 0.15 eV (1.3%) and at most 0.5 eV, which passes the limit of 3% that was set beforehand. Radicals' aren't checked.", "On 16 measured polarisabilities (of hydrides, halides, three metallocenes and OsO4), ωB97M-V is off by a mean of 0.31 Å³ (3.6%), which passes the limit of 6% that was set beforehand, as do its trends. It had no case like this one, so this counts as unchecked."], "vertical_ionisation_energy_eV": {"ωB97M-V": 10.61, "PBE0-D3(BJ)": 10.18, "r²SCAN-D4": 9.85, "B2GP-PLYP-D3(BJ)": 10.56}, "Hartree–Fock_orbitals_[binding_eV,kinetic_eV,electrons]": [[11.6, 24.4, 4, "moved to the ionisation energy"], [11.9, 31.0, 2], [12.4, 30.3, 2], [12.8, 23.3, 6], [12.9, 23.6, 4], [14.0, 24.3, 2], [14.5, 21.4, 4], [15.2, 34.1, 4], [15.5, 29.2, 2], [16.3, 27.4, 4], [17.6, 18.2, 2], [18.6, 31.0, 4], [19.8, 25.0, 2], [23.6, 37.9, 2], [27.2, 36.8, 4], [28.4, 14.7, 2], [29.4, 14.5, 4], [30.0, 13.0, 2], [35.3, 46.1, 2], [307.2, 435.9, 6], [426.0, 602.0, 2]], "BEB_cross_section_Å²": {"12 eV": 0.387, "15 eV": 2.71, "20 eV": 8.47, "30 eV": 16.8, "50 eV": 23.8, "70 eV": 25.2, "100 eV": 24.4, "200 eV": 19.0, "500 eV": 11.0, "1000 eV": 6.63}, "its_peak": {"eV": 72, "Å²": 25.2}, "BEB_rate_coefficient_for_Maxwellian_electrons_m³_per_s": {"kT = 2 eV": {"value": 3.9e-16, "with_the_methods'_highest_and_lowest_ionisation_energies": [3.9e-16, 5.1e-16]}, "kT = 3 eV": {"value": 3.9e-15, "with_the_methods'_highest_and_lowest_ionisation_energies": [3.9e-15, 4.5e-15]}, "kT = 5 eV": {"value": 2.9e-14, "with_the_methods'_highest_and_lowest_ionisation_energies": [2.9e-14, 3.2e-14]}, "kT = 10 eV": {"value": 1.7e-13, "with_the_methods'_highest_and_lowest_ionisation_energies": [1.7e-13, 1.7e-13]}}, "on_G₀W₀'s_levels": {"G₀W₀_levels_[binding_eV,kinetic_eV,electrons,make-up]": [[10.9, 24.6, 4, "99% Cl 3p"], [11.1, 32.9, 2, "62% Cl 3p, 23% N 2p"], [11.5, 30.3, 2, "72% Cl 3p"], [11.7, 24.3, 2, "97% Cl 3p"], [12.0, 23.5, 8, "96% Cl 3p"], [13.1, 24.1, 2, "56% Cl 3p"], [13.6, 21.7, 4, "77% Cl 3p"], [14.2, 34.2, 4, "47% C 2p, 29% H 1s"], [14.5, 29.8, 2, "56% C 2p, 40% H 1s"], [15.4, 27.8, 4, "57% C 2p, 32% H 1s"], [16.4, 19.0, 2, "42% Cl 3p, 22% Sn 5s"], [17.2, 32.0, 4, "48% C 2p, 23% H 1s"], [18.1, 24.3, 2, "30% C 2p, 24% N 2p"], [21.2, 38.6, 2, "35% H 1s, 24% C 2s"], [23.9, 14.9, 2, "90% Cl 3s"], [24.1, 37.9, 4, "46% C 2s, 29% H 1s"], [24.8, 14.6, 4, "86% Cl 3s"], [25.3, 12.9, 2, "80% Cl 3s"], [30.2, 46.8, 2, "44% N 2s, 24% C 2s"], [281.1, 435.5, 6, "99% C 1s", "DFT's"], [394.8, 601.5, 2, "100% N 1s", "DFT's"]], "BEB_cross_section_Å²": {"12 eV": 0.469, "15 eV": 3.84, "20 eV": 10.5, "30 eV": 19.9, "50 eV": 27.2, "70 eV": 28.4, "100 eV": 27.2, "200 eV": 21.0, "500 eV": 12.1, "1000 eV": 7.23}, "its_peak": {"eV": 70, "Å²": 28.4}, "BEB_rate_coefficient_for_Maxwellian_electrons_m³_per_s": {"kT = 2 eV": 5.2e-16, "kT = 3 eV": 5e-15, "kT = 5 eV": 3.6e-14, "kT = 10 eV": 2e-13}, "agreement": "Its first level, at 10.85 eV, is 2% above ωB97M-V's vertical ionisation energy without its spin–orbit shift. Its peak is 13% above that on Hartree–Fock's levels, and its rate at kT = 3 eV is 30% above theirs."}, "in_ωB97M-V": {"dipole_moment_D": 7.0, "mean_polarisability_Å³": 20.8}, "atoms_in_ωB97X-D3(BJ)_Å": "Sn 0.000 0.000 0.000; Cl 2.063 -0.997 -0.375; Cl -0.533 0.772 2.124; Cl 0.663 2.092 -0.785; Cl -1.687 -0.253 -1.575; C -2.086 -2.071 1.226; N -0.669 -2.121 0.802; C 0.169 -2.510 1.958; C -0.519 -3.133 -0.268; H -2.714 -1.790 0.372; H -2.397 -3.060 1.600; H -2.203 -1.327 2.022; H -0.147 -3.499 2.328; H 1.220 -2.555 1.649; H 0.057 -1.768 2.757; H 0.530 -3.183 -0.581; H -1.142 -2.855 -1.126; H -0.836 -4.120 0.110", "run_times": ["ωB97X-D3(BJ) relaxations of a neutral species, with its vibrations, and its single points in four functionals and with spin–orbit coupling, and its ions at that structure, its Hartree–Fock orbitals and its dipole in small fields, in PySCF (18 atoms): 1,203 s on 16 vCPUs (AMD EPYC).", "ωB97X-D3(BJ) single points of a neutral and its cation, with the neutral's Hartree–Fock orbitals and G0W0 levels, in PySCF (18 atoms): 628 s on 16 vCPUs (AMD EPYC)."]}